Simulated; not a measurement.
{"formula": "CaZn2Sb2", "space_group": "P-3m1", "property": "infrared spectrum", "method": {"name": "r²SCAN+rVV10, from the harmonic vibrations at Γ and the Born charges, with the response to a field in r²SCAN", "program": "dft", "known_error": "In our tests of r²SCAN on 200 measured infrared and Raman lines of 41 crystals, half of the frequencies were within 1.6% and nine in ten within 7%, soft ones worst, but no intensity was compared with a measurement."}, "notes": ["By symmetry, the optical modes are 2A1g + 2Eg, seen in Raman spectra alone; and 2A2u + 2Eu, seen in infrared spectra alone.", "The lines are at their harmonic, transverse frequencies. Stability away from Γ wasn't calculated. Intensities are areas, averaged over directions and for a mole of the formula as it's written. A relative one has the largest as 100, and is null where symmetry forbids the line. Brackets give the direction of the field that is absorbed. Only the main shares of the kinetic energy are given. A line with no motion named may still stretch bonds.", "The remaining notes are on the crystal's structure and ground state.", "With spin–orbit coupling a gap in r²SCAN+rVV10 is usually too narrow, so it needn't be nearer the real one than the gap without."], "caution": "Some of these results are doubtful; see the notes after them.", "structure": {"cell": {"a": 4.42, "c": 7.413}, "sites": [["Ca", "1a", 0, 0, 0], ["Zn", "2d", "1/3", "2/3", 0.3684], ["Sb", "2d", "1/3", "2/3", 0.7422]], "relaxed_in": "r²SCAN+rVV10", "starting_structure": "a measured one from the Crystallography Open Database"}, "values": {"infrared_active_lines": 4, "strongest_line_cm-1": null}, "ground_state": {"method": "r²SCAN+rVV10", "program": "dft", "energy_above_hull_meV_per_atom": 0, "magnetic_order": "none"}, "notes_on_the_results": {"notes": ["In r²SCAN+rVV10 the least direct gap is only 0.16 eV, which is too small for us to rely on the response to a field. So the spectrum's numbers are only as calculated, and none but the number of lines counts as a value.", "The Born charges, as means over directions and each element's atoms, are 2.79 for Ca, 1.95 for Zn and −3.34 for Sb.", "The highest longitudinal wave lies at 215 cm⁻¹.", "Spin–orbit coupling closes the gap in r²SCAN+rVV10, so these values, which leave it out, may be far off.", "The remaining notes are on the crystal's structure and ground state.", "In r²SCAN+rVV10, a gap as narrow as this crystal's is often half the real one, or less."]}, "run_times": {"this_property": ["r²SCAN+rVV10 finite-difference Γ-point phonons with their ground state (5 atoms, 375 k-points): 20 s on 16 vCPUs (AMD EPYC).", "r²SCAN DFPT permittivity and Born charges with their ground state (5 atoms, 375 k-points, 1,458-point k-mesh for the density and further k-points of its own for the field's response): 40 s on 16 vCPUs (AMD EPYC).", "Together these used 16 vCPU-minutes."]}}